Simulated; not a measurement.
{"formula": "CsTmSiS4", "space_group": "P2_12_12_1", "property": "lattice thermal conductivity", "of": {"temperature_K": 300}, "method": {"name": "the phonons' Boltzmann equation with three-phonon, four-phonon and isotope scattering, and wave-like tunnelling between branches, on forces from r²SCAN+rVV10", "program": "Our DFT code, phono3py 4.13 and FourPhonon 1.3, with our own scripts for the force constants", "known_error": "In our test of r²SCAN near 300 K on 44 crystals that are bonded in three dimensions, it lay typically 13% above single crystals' measured values and 50% above polycrystals', and one in ten was off by a factor of 2."}, "notes": ["The conductivity is a mean over directions, for the perfect lattice as it is at 0 K, whether or not that survives to this temperature.", "The force constants were fitted to the forces in 70 randomly displaced supercells, with Born charges found by perturbation theory in our DFT code with r²SCAN.", "The strongest bonds set the cubic forces' share, which says little of a loosely held atom.", "The carriers' medians are weighted by the heat that each mode carries, and that of the free path needn't be the product of the other two. These medians follow whichever modes still carry the heat, so more scattering can raise them.", "The carriers' speed along a direction is only its part that way, and the figures that name no direction are of the mean.", "Branches are counted from the lowest at each wavevector.", "The phonons' mesh has 189 wavevectors, and a listed mode's share of the heat is that of all its equivalent wavevectors together. The modes nearest Γ also stand for the longer waves that the mesh misses, so their shares, and those of the lowest frequencies, depend on the mesh.", "Tunnelling between branches is in the conductivity, and is left out of the shares of the heat and of the medians.", "The 4f levels of Tm, which scatter phonons and hold heat in a real crystal, are left out.", "Wavevectors q are in the reciprocal axes of the conventional cell.", "Our tests of these vibrations against measurement had no crystal with a partly filled 4f shell in the core.", "The remaining notes are on the crystal's structure and ground state.", "Tm is calculated as trivalent, with its 4f electrons held in the core, so their moment and levels are left out. Its PAW file is pslibrary's, regenerated with an added f projector that was set by agreement with VASP.", "Tm's empty 4f level may really lie below the conduction band, and narrow the gap.", "The gap in r²SCAN+rVV10 is usually too narrow, unless a real 4f level lies inside it."], "caution": "Some of these results are doubtful; see the notes after them.", "structure": {"cell": {"a": 6.25, "b": 6.625, "c": 17.516}, "sites": [["Cs", "4a", 0.0009, 0.0104, 0.0309], ["Tm", "4a", 0.2081, 0.5185, 0.7282], ["Si", "4a", 0.2099, 0.0211, 0.3321], ["S", "4a", 0.0578, 0.5158, 0.0958], ["S", "4a", 0.0632, 0.7458, 0.8523], ["S", "4a", 0.1011, 0.2454, 0.8431], ["S", "4a", 0.1039, 0.0787, 0.2194]], "relaxed_in": "r²SCAN+rVV10", "starting_structure": "a measured one from the Crystallography Open Database"}, "values": {"conductivity_W_per_m_K": 1.0, "conductivity_by_axis_W_per_m_K": {"a": 1.0, "b": 1.5, "c": 0.49}, "isotopically_pure_conductivity_W_per_m_K": 1.0, "conductivity_in_100_nm_grains_W_per_m_K": 0.84, "conductivity_by_axis_within_one_100_nm_grain_W_per_m_K": {"a": 0.85, "b": 1.3, "c": 0.39}, "frequency_below_which_heat_is_carried_in_100_nm_grains_cm-1": {"50%": 45, "90%": 151}, "percent_of_heat_by_the_lowest_three_branches_in_100_nm_grains": 29, "lattice_thermal_diffusivity_mm2_per_s": 0.71, "isochoric_heat_capacity_MJ_per_m3_K": 1.41, "heat_carriers": {"median_free_path_nm": 12, "median_speed_km_per_s": 1.5, "median_lifetime_ps": 8.2, "percent_of_heat_capacity_that_carries_half_the_heat": 1.6}, "heat_carriers_along_the_best_direction": {"median_speed_km_per_s": 1.2, "median_lifetime_ps": 7.5, "percent_of_heat_capacity_that_carries_half_the_heat": 1.5}, "heat_carriers_along_the_worst_direction": {"median_speed_km_per_s": 1.3, "median_lifetime_ps": 14, "percent_of_heat_capacity_that_carries_half_the_heat": 0.2}, "frequency_below_which_heat_is_carried_cm-1": {"50%": 40, "90%": 127}, "percent_of_heat_by_frequency_cm-1": {"0 to 25": 30, "25 to 50": 35, "50 to 75": 21, "75 to 100": 3, "100 to 125": 1, "125 to 150": 2, "150 to 175": 1, "175 to 200": 2, "200 to 225": 1, "over 225": 5}, "percent_of_heat_by_branch": {"1": 14, "2": 14, "3": 8, "4": 5, "5": 10, "6": 8, "7 to 84": 41}, "modes_that_carry_the_most_heat": [{"branch": 1, "at": "q = (0, 1/7, 0)", "equivalent_wavevectors": 2, "frequency_cm-1": 13, "speed_km_per_s": 1.9, "lifetime_ps": 52, "percent_of_heat": 2.8}, {"branch": 2, "at": "q = (1/9, 0, 0)", "equivalent_wavevectors": 2, "frequency_cm-1": 12, "speed_km_per_s": 1.9, "lifetime_ps": 59, "percent_of_heat": 2.2}, {"branch": 1, "at": "q = (1/9, 0, 1/3)", "equivalent_wavevectors": 4, "frequency_cm-1": 16, "speed_km_per_s": 1.8, "lifetime_ps": 32, "percent_of_heat": 2.2}, {"branch": 2, "at": "q = (1/9, 0, 1/3)", "equivalent_wavevectors": 4, "frequency_cm-1": 20, "speed_km_per_s": 1.9, "lifetime_ps": 26, "percent_of_heat": 2.0}, {"branch": 2, "at": "q = (1/9, 1/7, 1/3)", "equivalent_wavevectors": 8, "frequency_cm-1": 24, "speed_km_per_s": 1.9, "lifetime_ps": 14, "percent_of_heat": 2.0}, {"branch": 3, "at": "q = (0, 1/7, 1/3)", "equivalent_wavevectors": 4, "frequency_cm-1": 22, "speed_km_per_s": 2.1, "lifetime_ps": 19, "percent_of_heat": 1.9}, {"branch": 1, "at": "q = (1/9, 1/7, 0)", "equivalent_wavevectors": 4, "frequency_cm-1": 16, "speed_km_per_s": 1.9, "lifetime_ps": 23, "percent_of_heat": 1.8}, {"branch": 3, "at": "q = (1/9, 0, 0)", "equivalent_wavevectors": 2, "frequency_cm-1": 21, "speed_km_per_s": 2.8, "lifetime_ps": 20, "percent_of_heat": 1.8}], "heat_capacity_weighted_anharmonic_linewidth_percent_of_frequency": 2.4, "cubic_forces_at_classical_thermal_displacements_percent_of_harmonic": 17, "four_phonon_percent_of_heat_carrying_phonons_scattering": 11, "tunnelling_percent_of_conductivity": 11}, "ground_state": {"method": "r²SCAN+rVV10", "program": "our DFT code", "energy_above_hull_meV_per_atom": 0, "magnetic_order_without_4f_moments": "none"}, "notes_on_the_results": {"notes": ["The conductivity would be 13% higher without four-phonon scattering, and 2% lower in the relaxation-time approximation.", "Our own correction for the longest sound waves, which phono3py's mesh samples poorly, gives 11% of the conductivity.", "The grains' walls are taken to scatter every phonon. The conductivity in grains includes 0.11 W/(m K) of tunnelling, which was calculated again with the walls' scattering added to the modes' widths. The values by axis within one grain include tunnelling.", "Tunnelling isn't calculated again for the mean values without four-phonon scattering and with one isotope of each element, but is held at 0.11 W/(m K).", "By the fitted force constants, the lowest optical mode at Γ is 19 cm⁻¹, moving the atoms mostly along a, with 52% of its kinetic energy on Tm and 37% on S; and the lowest mode of the waves that double the cell, at q = (0, 0, 1/2), is 12 cm⁻¹, moving the atoms mostly along a, with 40% of its kinetic energy on Tm, 30% on S and 23% on Cs. Under 40 cm⁻¹ the fit can be off by tens of cm⁻¹, and can hide a weak instability. A mode can be low because its atoms are heavy, so these shares needn't show which atom is held most loosely.", "A separate calculation of its harmonic spectrum, by frozen waves, found no imaginary mode at its own wavevectors."]}, "run_times": {"this_property": ["Drawing of randomly displaced supercells: 3 s on 4 vCPUs (AMD EPYC).", "Our DFT code, r²SCAN+rVV10 single point, 74 runs: from 14 s (112 atoms, 2 k-points) to 97 s (140 atoms, 8 k-points) on 16 vCPUs, summing to 37 min.", "Our DFT code, r²SCAN DFPT permittivity and Born charges with their ground state (28 atoms, 18 k-points, 4×4×4 k-mesh for the field's response in a reduced basis): 5.3 min on 16 vCPUs (AMD EPYC).", "phono3py and FourPhonon, phonon Boltzmann transport with three-phonon scattering and randomly sampled four-phonon processes, after a fit of force constants to given forces (28 atoms, 189 three-phonon q-points): 11 min on 16 vCPUs (AMD EPYC).", "Together these used 14 vCPU-hours."]}}